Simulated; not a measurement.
{"formula": "NbInSb", "space_group": "Fddd", "property": "Bader charges", "method": {"name": "r²SCAN, with Bader's analysis of the density", "program": "our DFT code", "known_error": "In our tests on over 100 crystals, our DFT code's and VASP's mean charges of an element differed by 0.01 e in the median, and by about 0.3 e at most, in perchlorates, where our DFT code's match a calculation with all the electrons."}, "notes": ["A Bader charge is not an oxidation state: in a salt it's usually smaller, and in an alloy it also counts how the atoms share the space.", "Our own script averages the atoms' charges, and gives any maximum of the density on a bond between two like atoms of a non-metal or metalloid to those atoms.", "Electrons between the atoms, as in an electride, count as an atom's unless the density has a maximum there.", "The values leave out spin–orbit coupling."], "values": {"mean_charges_e": {"Nb": 0.64, "In": -0.08, "Sb": -0.56}, "mean_basin_volumes_Å3": {"Nb": 17.1, "In": 23.1, "Sb": 27.3}}, "structure": {"origin_choice": 2, "cell": {"a": 5.466, "b": 9.928, "c": 19.872}, "sites": [["Nb", "16g", 0.125, 0.125, 0.2515], ["In", "16f", 0.125, 0.289, 0.125], ["Sb", "16g", 0.125, 0.125, 0.5498]], "relaxed_in": "r²SCAN", "starting_structure": "a calculated one from the Alexandria database"}, "ground_state": {"method": "r²SCAN", "program": "our DFT code", "energy_above_hull_meV_per_atom": 112, "magnetic_order": "none"}, "run_times": {"this_property": ["Our DFT code, r²SCAN single point with Bader charges (12 atoms, 320 k-points): 1.9 min on 4 vCPUs (Intel Xeon)."]}}